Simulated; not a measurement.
{"formula": "CrSiO3", "space_group": "C2/c", "property": "effective masses", "method": {"name": "r²SCAN+U without spin–orbit coupling or phonons, as the bare bands' conductivity masses, averaged over each edge's carriers at 300 K", "program": "The DFT code and BoltzTraP2 26.3.1"}, "notes": ["A carrier's mass is the harmonic mean over directions.", "The distance to the next band is the least at one k-point, among the states within 0.1 eV of the edge.", "The moments are held in their order, which a real crystal may have lost at 300 K. Another order, even of nearly the same energy, can halve or double a heavy mass.", "Values are capped at 50 mₑ. A heavier mass is only rough, and the interpolation's noise can make it far too light.", "These masses can depend strongly on the U, and with the same U two codes differed by a quarter in one of our tests. Real carriers in such a crystal may hop as small polarons, which are left out.", "Coordinates of k are in the reciprocal axes of the conventional cell.", "The remaining notes are on the crystal's structure and ground state.", "In our tests on oxides, the gap in r²SCAN with a U missed measured ones by 0.5 eV on average, and was about as often too wide as too narrow.", "r²SCAN+U can choose the wrong magnetic order, or give one to a crystal that really has none."], "caution": "Some of these results are doubtful; see the notes after them.", "values": {"electron_mass_mₑ": 2.6, "electron_masses_by_direction_mₑ": {"along b": 1.9, "at 7° from a": 2.0, "at 7° from the normal to the ab plane": 7.7}, "electron_density_of_states_mass_mₑ": 3.1, "effective_density_of_conduction_states_at_300_K_per_cm3": 1.4e+20, "conduction_bottom_at": "zone-boundary point k = (0, 0, 0.5)", "distance_to_the_next_conduction_band_of_its_spin_eV": 0.75, "hole_mass_mₑ": 7.3, "hole_masses_by_direction_mₑ": {"along b": 4.8, "along a": 4.9, "normal to the ab plane": "over 50"}, "hole_density_of_states_mass_mₑ": 9.5, "effective_density_of_valence_states_at_300_K_per_cm3": 7.3e+20, "valence_top_at": "zone-boundary point k = (1, 0, 0)", "distance_to_the_next_valence_band_of_its_spin_eV": 0.9}, "structure": {"cell": {"a": 10.095, "b": 9.217, "c": 5.317, "beta": 111.39}, "sites": [["Cr", "4e", 0, 0.0999, 0.25], ["Cr", "4e", 0, 0.7347, 0.25], ["Si", "8f", 0.2073, 0.4114, 0.2266], ["O", "8f", 0.1202, 0.0955, 0.6495], ["O", "8f", 0.1281, 0.2583, 0.1413], ["O", "8f", 0.1523, 0.4959, 0.4418]], "relaxed_in": "r²SCAN+U (U = 1 eV on Cr)", "starting_structure": "a calculated one from the Open Quantum Materials Database"}, "ground_state": {"method": "r²SCAN+U", "program": "dft", "energy_above_hull_meV_per_atom": 110, "magnetic_order": "antiferromagnetic"}, "notes_on_the_results": {"notes": ["Holes, whose edge lies at the zone-boundary point k = (1, 0, 0): 4.85 mₑ along b, 4.94 along a and 970 normal to the ab plane, with a harmonic mean of 7.32. Their density-of-states mass, with all bands and valleys, is 9.45 mₑ. At the edge's own wavevector, the next band of its spin lies 1.03 eV lower. Among the states within 0.1 eV of the edge, that vertical distance falls to about 0.90 eV.", "HSE06 puts the conduction bottom at Γ, so the electrons' masses may differ from these.", "The gap of these bands, 0.95 eV, is well under HSE06's, 2.49, but HSE06 can overstate the gaps of such compounds, so either may be the nearer.", "The remaining notes are on the crystal's structure and ground state.", "The lowest calculated mixture of competing phases rests on the fitted energy of Cr, with which that metal's compounds are usually off by 0.1 eV for each of its atoms, and seldom by over 0.3. Alloys and other metal-rich compounds of Cr are left out in r²SCAN+U, and one of them might lower the mixture."], "on_the_method": {"known_error": "We have no test on magnets or on bands as narrow as its holes', whose masses depend strongly on the functional and the U, and whose real carriers often hop as small polarons."}}, "run_times": {"this_property": ["r²SCAN+U single point with band energies, 5 runs (20 atoms, 168 k-points, spin-polarised): from 23 s (bands at 40 k-points) to 99 s (bands at 320 k-points) on 16 vCPUs (AMD EPYC), summing to 5.3 min.", "BoltzTraP2, band interpolation and Boltzmann transport (20 atoms, 4 bands, 377 irreducible k-points): 7 s on 4 vCPUs (AMD EPYC).", "Together these used 85 vCPU-minutes."]}}